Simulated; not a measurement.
{"formula": "NpBPO", "space_group": "Pmc2_1", "property": "Bader charges", "method": {"name": "r²SCAN, with Bader's analysis of the density", "program": "our DFT code", "known_error": "In our tests on over 100 crystals, our DFT code's and VASP's mean charges of an element differed by 0.01 e in the median, and by about 0.3 e at most, in perchlorates, where our DFT code's match a calculation with all the electrons."}, "notes": ["A Bader charge is not an oxidation state: in a salt it's usually smaller, and in an alloy it also counts how the atoms share the space.", "Our own script averages the atoms' charges, and gives any maximum of the density on a bond between two like atoms of a non-metal or metalloid to those atoms.", "Electrons between the atoms, as in an electride, count as an atom's unless the density has a maximum there.", "The values leave out spin–orbit coupling.", "The remaining notes are on the crystal's structure and ground state.", "A partly filled 5f shell has several states in r²SCAN, and a calculation can end in one that is up to 0.1 eV per atom above the lowest, with another gap and another ranking of the magnetic orders. In our tests, r²SCAN's volumes for metals with moments on uranium, plutonium or americium ran from 6% too small to 15% too large. An order of the 5f electrons can distort a crystal far more here than it really does: in our tests it strained a cubic one by 3.5%.", "The ground state's moments on neptunium are the spins alone, without the orbital moments that spin–orbit coupling brings. The real moments on neptunium, and their order, may be quite different, and in many such metals they vanish.", "DFT can miss strong correlation in the 5f bands of neptunium, so the real states at the Fermi level may be quite different.", "r²SCAN can give a metal moments that are too large, or that the real one lacks, and can choose the wrong order."], "caution": "The crystal's structure or ground state is in some doubt; see the notes after the results.", "values": {"mean_charges_e": {"Np": 1.57, "B": 1.03, "P": -1.08, "O": -1.52}, "mean_basin_volumes_Å3": {"Np": 22.8, "B": 6.6, "P": 24.2, "O": 13.4}}, "structure": {"cell": {"a": 3.284, "b": 7.024, "c": 5.806}, "sites": [["Np", "2a", 0, 0.2371, 0], ["B", "2b", 0.5, 0.3337, 0.4478], ["P", "2a", 0, 0.1847, 0.4896], ["O", "2b", 0.5, 0.4718, 0.9384]], "relaxed_in": "r²SCAN", "starting_structure": "a calculated one from the Open Quantum Materials Database"}, "ground_state": {"method": "r²SCAN", "program": "our DFT code", "energy_above_hull_meV_per_atom": 522, "magnetic_order": "antiferromagnetic"}, "notes_on_the_results": {"notes": ["The remaining notes are on the crystal's structure and ground state.", "In its magnetic order, a distortion shifts atoms by up to 0.03 Å, which is averaged out in the structure that is given.", "The ground state's bands, in r²SCAN, touch or overlap only slightly, and that functional can close a real gap."]}, "run_times": {"this_property": ["Our DFT code, r²SCAN single point with Bader charges (32 atoms, 168 k-points, spin-polarised): 12 min on 16 vCPUs (Intel Xeon)."]}}